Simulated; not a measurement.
{"formula": "Bi2Se2IBr", "space_group": "P3m1", "property": "band gap", "method": {"name": "HSE06, without phonons or spin–orbit coupling, but for the values that name the coupling", "program": "dft", "known_error": "In our tests on 56 compounds of Tl, Pb or Bi, HSE06 without spin–orbit coupling missed the measured gap by 0.5 eV on average, and was usually too wide."}, "notes": ["HSE06's band edges were sought on its k-mesh, at points where the ground state's bands lie at or near their edges, and where its own levels pointed to a narrower gap. So a place that symmetry doesn't fix is usually taken from those bands, and is only rough.", "The change that spin–orbit coupling makes to the gap is from HSE06 made self-consistent with it.", "The gap with the coupling is the one to compare with measurement.", "In our tests on 16 gaps under 4 eV, HSE06 with the coupling was 0.2 eV narrower than measured on average, and it can be 1 eV narrower in an ionic crystal.", "Coordinates of k are in the reciprocal axes of the conventional cell.", "The remaining notes are on the crystal's structure and ground state.", "The ground state's two gaps alone don't show whether spin–orbit coupling has inverted the bands."], "values": {"band_gap_eV": 1.73, "gap_type": "indirect", "valence_top_at": "near k = (0.1, 0, 0.08)", "conduction_bottom_at": "Γ", "least_direct_gap_eV": 1.8, "least_direct_gap_at": "Γ", "band_gap_with_spin_orbit_eV": 0.82, "gap_type_with_spin_orbit": "indirect, but nearly direct", "least_direct_gap_with_spin_orbit_eV": 0.85}, "structure": {"cell": {"a": 4.17, "c": 13.2}, "sites": [["Bi", "1a", 0, 0, 0], ["Bi", "1b", "1/3", "2/3", 0.4814], ["Se", "1a", 0, 0, 0.3667], ["Se", "1b", "1/3", "2/3", 0.8845], ["I", "1c", "2/3", "1/3", 0.6459], ["Br", "1c", "2/3", "1/3", 0.1438]], "relaxed_in": "r²SCAN+rVV10", "starting_structure": "a calculated one from the Open Quantum Materials Database"}, "ground_state": {"method": "r²SCAN+rVV10", "program": "dft", "energy_above_hull_meV_per_atom": 10, "band_gap_eV": 1.44, "band_gap_with_spin_orbit_eV": 0.64, "magnetic_order": "none"}, "notes_on_the_results": {"notes": ["At their nearest, the two edges' k-points lie 0.18 Å⁻¹ apart."]}, "run_times": {"this_property": ["HSE06 single point with band energies (6 atoms, 98 k-points, bands at 2 k-points): 50 s on 16 vCPUs (Intel Xeon).", "HSE06+SOC single point with band energies (6 atoms, 98 k-points, bands at 3 k-points): 9.3 min on 16 vCPUs (Intel Xeon).", "Together these used 2.7 vCPU-hours."]}}